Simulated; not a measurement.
{"formula": "Ti2MnFe3", "space_group": "P6_3/mmc", "property": "relaxed structure and formation energy", "method": {"name": "r²SCAN", "program": "dft", "known_error": "On magnetic metals in our tests, it missed measured formation enthalpies by 0.08 eV per atom and volumes by 2% on average. Its competing phases and elements may have used any of our builds. Put on one zero, their energies agreed within 0.13 meV per atom in nine of ten, but about one magnetic run in fifty ended in another state."}, "notes": ["A learned potential took the relaxation's first steps, and DFT finished it. No distortion of lower symmetry was looked for, except any that an order of spins or orbitals brings, so the crystal may be unstable against one.", "In our tests the cohesive energies of 22 transition metals missed by 0.4 eV per atom on average, and a compound carries its elements' errors in proportion.", "The states at the Fermi level are averaged over about 0.1 eV.", "The formation energy is relative to ω-Ti (lower in r²SCAN than its usual form), antiferromagnetic δ-Mn (lower in r²SCAN than its usual form) and ferromagnetic bcc Fe.", "Our list of phases has no other structure of this formula, so none was compared.", "r²SCAN puts the magnetic metals Cr, Fe and Co too low in energy beside many of their compounds, so one that has been made can seem unstable, most of all where that element is among its competing phases. In our tests, the formation energies of CoSb, Co₂P, Zr₂Co, HfCo₂, FeGe, FeSi and Cr₃Si lay about 0.1 to 0.2 eV per atom above measured ones, but those of Pt's alloys with Cr or Fe (CrPt₃, FePt, FePt₃ and Fe₃Pt) lay about as far below.", "r²SCAN can give a metal moments that are too large, or that the real one lacks, and can choose the wrong order."], "structure": {"cell": {"a": 4.817, "c": 8.075}, "sites": [["Ti", "4f", "1/3", "2/3", 0.0634], ["Mn", "2a", 0, 0, 0], ["Fe", "6h", 0.8308, 0.6616, 0.25]], "relaxed_in": "r²SCAN", "before_relaxation": {"source": "a calculated one from the Open Quantum Materials Database", "space_group": "P6_3/mmc", "cell": {"a": 4.716, "c": 7.68}, "sites": [["Ti", "4f", "1/3", "2/3", 0.0637], ["Mn", "2a", 0, 0, 0], ["Fe", "6h", 0.8294, 0.6588, 0.25]]}}, "values": {"formation_energy_eV_per_atom": -0.179, "energy_above_hull_meV_per_atom": 18, "cohesive_energy_eV_per_atom": 4.61, "band_gap_eV": 0.0, "states_at_fermi_level_per_eV_per_atom": 0.47, "unenhanced_sommerfeld_coefficient_mJ_per_K2_per_mol_of_atoms": 1.1, "density_g_per_cm3": 6.51, "volume_Å3_per_atom": 13.52, "magnetic_order": "ferrimagnetic", "kind_of_order_is_decided_in_this_method": true, "net_moment_μB_per_formula_unit": 6.97, "dimensions_of_bonding": 3, "is_polar": false, "nearest_neighbours_Å": {"Fe–Fe": 2.37, "Mn–Fe": 2.46, "Ti–Mn": 2.83}, "neighbours": {"Ti": "3 Mn at 2.83 Å, 9 Fe (6 at 2.84 and 3 at 2.88 Å) and 4 Ti (3 at 2.96 and 1 at 3.01 Å)", "Mn": "6 Fe at 2.46 Å and 6 Ti at 2.83 Å [icosahedron]", "Fe": "4 Fe (2 at 2.37 and 2 at 2.44 Å), 2 Mn at 2.46 Å and 6 Ti (4 at 2.84 and 2 at 2.88 Å) [icosahedron]"}, "lowest_mixture_of_other_formulas": [{"formula": "TiFe2", "space_group": "Fd-3m", "share_of_atoms": 0.75, "formation_energy_eV_per_atom": -0.218, "structure_is_by_analogy": true}, {"formula": "TiMn2", "space_group": "P6_3/mmc", "share_of_atoms": 0.25, "formation_energy_eV_per_atom": -0.134, "structure_is_from": "the Materials Project"}], "energy_above_that_mixture_meV_per_atom": 18}, "notes_on_the_results": {"notes": ["The hull is built from a list of measured and predicted phases of these elements, in the same method. Most of those were relaxed by a learned potential and then loosely by DFT, which in a few left the potential's cell as it was. Where a further search of such a phase's structure and magnetic order ended lower and lowers the hull, that result counts.", "The TiFe₂ in the mixture lies 7 meV per atom below a measured form, which is in space group P6_3/mmc (COD 1539904).", "The relaxed crystal is itself among the listed phases, one from OQMD."]}, "run_times": {"relaxation_and_ground_state": ["The learned potential PET-OMat, first guess at the structure, which DFT may not use (12 atoms): 7 s on 4 vCPUs (Intel Xeon).", "r²SCAN single point, 16 runs (12 atoms, spin-polarised): from 19 s to 2.0 min (both of those: 320 k-points, light settings) on 4 vCPUs, summing to 13 min.", "r²SCAN single point, 24 runs (12 atoms, 320 k-points, spin-polarised, light settings): 8 s to 4.4 min each on 16 vCPUs (AMD EPYC), summing to 66 min.", "r²SCAN single point, 4 runs (12 atoms, 320 k-points, spin-polarised, light settings): 1.9 to 2.1 min each on one H100 GPU, summing to 7.7 min.", "r²SCAN relaxation (12 atoms, 320 k-points, spin-polarised, 6 steps): 22 s on 4 vCPUs (AMD EPYC).", "r²SCAN relaxation (12 atoms, 320 k-points, spin-polarised, 9 steps): 8 s on one H100 GPU.", "r²SCAN single point, 8 runs (12 atoms, 320 k-points, light settings): from 6 s to 23 s (spin-polarised) on 4 vCPUs, summing to 2.0 min.", "r²SCAN single point, 4 runs (spin-polarised): from 7 s (12 atoms, 320 k-points, light settings) to 15 s (24 atoms, 160 k-points, light settings) on 16 vCPUs (AMD EPYC), summing to 44 s.", "r²SCAN single point (12 atoms, 576 k-points, spin-polarised): 6 s on one H100 GPU.", "r²SCAN single point with band energies (12 atoms, 600 k-points, bands at 128 k-points, spin-polarised): 77 s on 4 vCPUs (Intel Xeon 6975P-C).", "Together these used 19 vCPU-hours and 7.9 min of an H100."]}}